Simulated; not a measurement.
{"film": "amorphous In–Ga–Zn oxide (In:Ga:Zn = 1:3:6)", "defect": "one added H", "method": "Plane-wave PAW DFT in VASP 6.6.1, with the potentials In_d, Ga_d_GW, Zn, O and H, at 450 eV, in a periodic amorphous cell of about 72 metal atoms, made self-consistent at the one k-point (¼, ¼, ¼). Each run begins with a rough one in PBEsol, which in a charged cell gives a BRMIX warning, as it starts from neutral atoms. Every run is a single point at a structure that r²SCAN relaxed in our DFT code, in a cell that a learned potential had quenched. A defect's structure is a minimum from a search about one site. It needn't be the lowest there, nor its charge the stable one. The cell has one defect for about 100 O, and a uniform background cancels any charge. Its O are matched to the perfect film's by the least movement, which also names any vacant site, and a distance from the defect is from the nearest of that site and its H. r²SCAN and LAK are meta-GGAs, and HSE06 is a screened hybrid. A shift is a core electron's binding energy, as XPS sees it, less its element's mean in the perfect cell. An initial-state shift has no hole, and is that of the depth of r²SCAN's 1s level, for the metals too. A shift with the hole comes from the cost in total energy of taking an electron from one atom's O 1s, In 3d, Ga 2p or Zn 2p shell and out of the cell, while the valence electrons relax, without spin, and the atoms and the other core electrons are held. That cost less the 1s level's depth is set against its mean over eight O, or two atoms of that metal, drawn at random from the perfect cell, and the difference is added to the initial-state shift. A defect's cell is aligned with the perfect one on the levels of the half of the atoms that lie furthest from the defect. The atoms described are any hydroxyl's O, the nearest metal to any H on metal and, where electrons are trapped, the nearby metal or pair of metals whose spheres gain most s electrons in r²SCAN. Beside an H, those must also match the metals that hold the electrons in our DFT code. If that leaves no O or no metal, the most changed one is added, which is that within 4 Å whose 1s level the defect moves most, up or down. In, Ga and Zn count as bonded to O within 2.65, 2.35 and 2.5 Å, and to H within 2.45, 2.2 and 2.25, and H to O within 1.3.", "film's_making": "The film is modelled by 8 cubic, periodic and stoichiometric cells of 154 atoms, with no surface and no hydrogen of their own. A learned potential cooled each from a melt, at 10 K/ps from 1,900 to 700 K, at no pressure. r²SCAN relaxed the cells to zero pressure, though a cube keeps a shear stress of about 1 GPa, and aged them: it put a vacancy (neutral, and +2) or a proton at each O, or a hydride beside each metal atom, relaxed, undid that and relaxed again, and kept any form that was over 0.04 eV lower with no O–O or metal–metal bond. A wider search can still find lower ones. A sputtered or ALD film isn't made so, and its structure may differ.", "known_errors": "An initial-state shift can have the wrong sign beside a defect: in our first 450 or so defects, r²SCAN's hole added 0.4 to 1.0 eV at a hydroxyl, and took 0.3 to 1.0 eV from a metal with trapped electrons, 0.2 ± 0.1 from a hydride's metal and 0.1 ± 0.2 from an O beside a vacancy. Beside a charged defect that was alone, with no free carriers, the shifts would be roughly 0.2 eV higher for each positive charge and lower for each negative one, which can be 100% of them, and that isn't added. The few drawn atoms leave the zero of the shifts with a hole unsure by about 0.04 eV, or 8% of a shift of 0.5 eV. In five defects' cells, a cutoff of 600 eV or four k-points moved r²SCAN's shifts by at most 0.01 eV, or 2% of their mean size. Between gases, such shifts were within about 5% of those of PySCF with all electrons, though each metal had only two or three gases. No larger cell was tried, and no second code has repeated a film.", "lab_check": "Against hydroxyls' measured O 1s shifts in eight crystalline hydroxides and oxyhydroxides, r²SCAN's were 14% (0.16 eV) off on average, mostly too small, which passes our bar of 25%. LAK's and HSE06's were 12% off. In amorphous InGaZnO₄, ZnGa₂O₄ and ZnAl₂O₄, seven separations of O 1s from a metal's line, less the same in that metal's own oxide, were 92% (0.23 eV) off in r²SCAN, which misses that bar, though the sources themselves scatter by 0.1 to 0.3 eV. The shifts of metal–metal bonds in GaSe and InSe had the right sign and were 33% too small, but are too few for a test. No shift at a vacancy or a hydride was checked.", "series": "XPS shifts: added H atoms in amorphous In–Ga–Zn oxide (In:Ga:Zn = 1:3:6)", "cell": {"name": "cell 8, site 110", "atoms_with_no_defect": "In7 Ga21 Zn42 O84", "side_Å": 12.48, "film's_density_g/cm³": 5.44}, "charge": "+1", "hydrogen_is": "a hydroxyl", "atoms_within_4_Å_of_the_defect_or_described_below,_by_their_numbers_in_this_cell,_xyz_in_Å": "H 154: 0.00 0.00 0.00; O 104: 0.75 -0.11 0.66; O 118: -1.26 0.49 -0.96; Zn 49: 1.43 1.79 0.29; Zn 38: -0.02 -1.81 1.61; Zn 64: 2.62 -0.86 0.25; O 90: -1.90 -1.73 1.32; Zn 44: -1.21 2.44 -0.98; In 0: -2.86 -0.56 -0.08; In 5: -0.70 -0.20 -2.87; O 87: 0.80 2.83 -1.27; O 148: 1.34 0.23 -3.09; O 143: 0.41 -3.37 0.35; O 110: 3.28 1.02 0.12; Ga 15: 0.88 -3.03 -1.41; O 131: 2.55 -2.04 -1.28; O 136: -0.21 -2.30 -2.68; O 77: -1.63 3.22 0.83; O 89: 1.24 3.30 1.52; O 82: -3.67 1.01 1.12", "atoms": [{"line": "O 1s of atom 104", "is": "a hydroxyl's O", "neighbours_(and_how_many_O_each_metal_has)": "Zn at 2.05 Å (4 O), Zn at 2.06 Å (4 O), Zn at 2.09 Å (4 O); H at 1.005 Å", "from_the_defect_Å": 1.0, "in_the_perfect_film": "Zn at 1.94 Å (4 O), Zn at 1.96 Å (4 O), Zn at 1.97 Å (4 O), In at 2.36 Å (6 O)", "moved_from_there_Å": 0.7, "initial-state_shift_in_r²SCAN_eV": 0.84, "of_which_the_change_from_the_perfect_film_eV": 1.12, "shift_with_the_hole_eV": {"r²SCAN": 1.35, "LAK": 1.47, "HSE06": 1.38}}, {"line": "Zn 2p of atom 38", "is": "the most changed metal within 4 Å", "neighbours": "O at 1.90, 1.91, 2.05 and 2.09 Å; nearest metal Zn at 2.88 Å", "from_the_defect_Å": 2.42, "in_the_perfect_film": "O at 1.89, 1.96, 1.97 and 2.10 Å; nearest metal Zn at 2.88 Å", "moved_from_there_Å": 0.17, "initial-state_shift_in_r²SCAN_eV": -0.12, "of_which_the_change_from_the_perfect_film_eV": 0.41, "shift_with_the_hole_eV": {"r²SCAN": -0.08, "LAK": -0.05, "HSE06": -0.05}}], "other_atoms_within_4_Å": {"columns": "the atom (and its neighbours), its distance from the defect in Å, its initial-state shift in r²SCAN, and the change in that from the perfect film, in eV", "rows": ["O 118 (In2Zn) 1.66 0.19 0.37", "Zn 49 (4 O) 2.31 0.49 0.23", "Zn 64 (4 O) 2.77 0.34 0.28", "O 90 (InZn2) 2.89 -0.46 0.09", "Zn 44 (4 O) 2.89 0.15 0.12", "In 0 (5 O) 2.91 -0.17 0.13", "In 5 (5 O) 2.96 0.20 0.10", "O 87 (Zn4) 3.20 0.18 0.07", "O 148 (InGaZn) 3.37 -0.22 0.05", "O 143 (Ga2Zn) 3.42 0.36 0.13", "O 110 (GaZn3) 3.44 0.87 0.41", "Ga 15 (4 O) 3.45 0.24 0.05", "O 131 (InGaZn2) 3.51 0.60 0.02", "O 136 (InGaZn) 3.54 0.07 0.03", "O 77 (Ga2Zn) 3.71 0.41 0.03", "O 89 (Ga2Zn) 3.84 0.45 0.14", "O 82 (InGa2Zn) 3.97 -0.14 0.04"]}, "initial-state_shifts_in_r²SCAN_of_the_cell's_83_O_other_than_a_hydroxyl's": {"mean_change_from_the_perfect_film_of_the_11_within_4_Å_eV": 0.12, "greatest_eV": {"here": 1.16, "at_the_same_sites_in_the_perfect_film": 1.15}, "number_over_+0.8_eV": {"here": 3, "at_the_same_sites_in_the_perfect_film": 1}}, "rough_addition_to_the_shifts_beside_the_defect_if_it_were_alone,_with_no_background_or_free_carriers,_as_a_point_charge_in_the_film's_calculated_static_permittivity_eV": 0.23, "mean_seconds_for_one_hole_on_16_vCPUs,_with_the_last_two_starting_from_r²SCAN's_orbitals": {"the start in PBEsol": 195, "r²SCAN": 248, "LAK": 324, "HSE06": 2118}, "run_times": ["r²SCAN ground state, with core levels and field gradients, in VASP, 2 runs (154 to 155 atoms): 494 to 871 s each on 16 vCPUs (AMD EPYC).", "single points with a core hole in r²SCAN, then LAK, then HSE06, in VASP, 2 runs (155 atoms): 2,720 to 3,049 s each on 16 vCPUs (AMD EPYC, Intel Xeon).", "LAK ground state, with core levels and field gradients, in VASP (155 atoms): 821 s on 16 vCPUs (Intel Xeon).", "HSE06 ground state, with core levels and field gradients, in VASP (155 atoms): 2,923 s on 16 vCPUs (AMD EPYC)."]}